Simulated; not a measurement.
{"formula": "Ti2RhIrAs2", "space_group": "Pm", "property": "point defect", "of": {"defect": "N on As's site", "site": ["As", "1b", 0.1239, 0.5, 0.875]}, "method": {"name": "r²SCAN supercell at one k-point, searched from several starting structures in PBEsol, corrected for its size, and set against HSE06's band edges", "program": "VASP 6.6.1, with our DFT code for the band edges and the permittivity, and pydefect 0.10.1 for the correction"}, "notes": ["N₂ is taken as no richer than at 1000 K and 1 bar, and all else is at 0 K.", "The remaining notes are on the crystal's structure and ground state.", "The gap in r²SCAN is typically 20 to 30% too narrow, by our tests."], "structure": {"cell": {"a": 7.2, "b": 4.158, "c": 13.784, "beta": 100.03}, "sites": [["Ti", "1a", 0, 0, 0], ["Ti", "1a", 0.2481, 0, 0.7498], ["Ti", "1a", 0.4985, 0, 0.5006], ["Ti", "1a", 0.7496, 0, 0.2486], ["Ti", "1b", 0.0017, 0.5, 0.5008], ["Ti", "1b", 0.2491, 0.5, 0.2484], ["Ti", "1b", 0.4999, 0.5, 0.0008], ["Ti", "1b", 0.7517, 0.5, 0.751], ["Rh", "1a", 0.187, 0, 0.5628], ["Rh", "1a", 0.6875, 0, 0.0615], ["Rh", "1a", 0.9373, 0, 0.8132], ["Rh", "1b", 0.1865, 0.5, 0.0616], ["Ir", "1a", 0.4375, 0, 0.3124], ["Ir", "1b", 0.4377, 0.5, 0.813], ["Ir", "1b", 0.688, 0.5, 0.5627], ["Ir", "1b", 0.9373, 0.5, 0.3127], ["As", "1a", 0.1251, 0, 0.3755], ["As", "1a", 0.3745, 0, 0.1239], ["As", "1a", 0.6256, 0, 0.8752], ["As", "1a", 0.8759, 0, 0.6259], ["As", "1b", 0.1239, 0.5, 0.875], ["As", "1b", 0.374, 0.5, 0.625], ["As", "1b", 0.6247, 0.5, 0.375], ["As", "1b", 0.8744, 0.5, 0.1241]], "relaxed_in": "r²SCAN", "starting_structure": "a calculated one from the Open Quantum Materials Database"}, "values": {"host_band_gap_eV": 1.73, "stable_charges": [0, -1, -2, -3, -4], "transition_levels": [{"charges": "0/-1", "above_valence_band_eV": 0.93, "below_conduction_band_eV": 0.79}, {"charges": "-1/-2", "above_valence_band_eV": 1.02, "below_conduction_band_eV": 0.71}, {"charges": "-2/-3", "above_valence_band_eV": 1.13, "below_conduction_band_eV": 0.6}, {"charges": "-3/-4", "above_valence_band_eV": 1.28, "below_conduction_band_eV": 0.44}], "formation_energy_with_fermi_level_at_valence_band_top_eV": {"+2": 6.28, "0": 5.85, "-1": 6.78, "-2": 7.8, "-3": 8.93, "-4": 10.21}, "formation_energy_with_fermi_level_in_mid_gap_eV": 5.85, "growth_for_these_energies": {"favours_the_defect": "most", "chemical_potentials_from_elements_at_0_K_eV": {"N": -2.03, "As": -0.62}, "in_equilibrium_with": ["solid Ti₃Rh₂IrAs₃ from our own calculations", "solid IrAs₂ from the Materials Project", "solid TiIr₃ from the Materials Project", "solid TiN from the Materials Project"]}, "unpaired_electrons": {"0": 0, "-1": 1, "-2": 2, "-3": 1, "-4": 0}, "capture_of_a_carrier": {"charge_before": -1, "captures": "hole", "zero_phonon_line_eV": 0.93, "relaxation_energy_eV": 0.43, "mean_phonon_energy_meV": 15, "huang_rhys_factor": 28.4, "classical_barrier_to_nonradiative_capture_eV": 0.14, "emission_peak_if_radiative_eV": 0.5, "emission_width_at_300_K_eV": 0.36}}, "ground_state": {"method": "r²SCAN", "program": "our DFT code", "energy_above_hull_meV_per_atom": 0, "magnetic_order": "none"}, "notes_on_the_results": {"notes": ["Charges from +2 to −4 were calculated, in a supercell of 96 atoms whose images lie 11.0 Å apart. There, at one mean-value k-point, away from Γ, VASP relaxed 25 defect structures with PBEsol, and then, with r²SCAN, the best at each charge that the defect held. A relaxation stops, often at its first step in the second functional, once it is predicted to gain under 4 meV more in the first or 8 meV in the second, and that gain is counted. One that runs out of steps may have up to 50 meV left. The size correction (after Kumagai and Oba) uses a static permittivity of 24. Of three sites it is on the one that is lowest at a charge of 0, by 0.01 and 0.28 eV in PBEsol. Its other charges were started only there, and on another site its levels may differ. Of the eight sites that As has, only three were calculated.", "Aligned by the mean electrostatic potential, HSE06's valence-band top lies 0.23 eV below r²SCAN's, and its conduction-band bottom 0.38 eV above r²SCAN's, whose gap is 1.12 eV with the supercell's settings. These values leave out spin–orbit coupling, which narrows the ground state's gap by 0.10 eV. Unless it is said below, a deep level stays put while those edges move, so its depth changes by that edge's shift.", "No positive state was found to be stable in the gap (though the crossing (+2/0) lies only 0.21 eV inside the valence band).", "At a charge of 0, it has 3 Rh at 2.45 to 2.50 Å, 1 Ir at 2.50 Å and 6 Ti at 2.84 to 2.91 Å, where As had 3 Rh at 2.54 Å, 1 Ir at 2.55 Å and 6 Ti at 2.92 to 2.95 Å. At a charge of −1, with one unpaired electron and 80% of the atoms' spin on four Ti and one N, it has 3 Ti at 2.00 to 2.95 Å, 2 Rh at 2.15 to 2.69 Å and 1 Ir at 2.71 Å, where As had 3 Rh at 2.54 Å, 1 Ir at 2.55 Å and 6 Ti at 2.92 to 2.95 Å (of which 3 Ti are now 3.56 to 4.00 Å away and 1 Rh is now 3.87 Å away), and lies 1.3 Å off the site. At a charge of −2, with two unpaired electrons and 74% of the atoms' spin on six Ti, it has 3 Ti at 1.95 to 2.87 Å and 1 Rh at 2.13 Å, where As had 3 Rh at 2.54 Å, 1 Ir at 2.55 Å and 6 Ti at 2.92 to 2.95 Å (of which 3 Ti are now 3.58 to 4.05 Å away, 2 Rh are now 2.81 to 3.91 Å away and 1 Ir is now 2.82 Å away), and lies 1.4 Å off the site. At a charge of −3, with one unpaired electron and 57% of the atoms' spin on three Ti, it has 3 Ti at 1.93 to 2.87 Å and 1 Rh at 2.12 Å, where As had 3 Rh at 2.54 Å, 1 Ir at 2.55 Å and 6 Ti at 2.92 to 2.95 Å (of which 3 Ti are now 3.63 to 4.08 Å away, 2 Rh are now 2.80 to 3.97 Å away and 1 Ir is now 2.89 Å away), and lies 1.5 Å off the site. At a charge of −4, it has 3 Ti at 1.90 to 2.70 Å and 2 Rh at 2.15 to 2.67 Å, where As had 3 Rh at 2.54 Å, 1 Ir at 2.55 Å and 6 Ti at 2.92 to 2.95 Å (of which 3 Ti are now 3.62 to 4.08 Å away, 1 Rh is now 3.97 Å away and 1 Ir is now 3.05 Å away), and lies 1.5 Å off the site.", "At a charge of +2 it or the atoms near it can rearrange, but the best such structure that was found misses being stable by 0.43 eV where it comes nearest: it has 1 Ir at 2.24 Å, 2 Rh at 2.29 to 2.32 Å and 3 Ti at 2.47 to 2.63 Å, where As had 3 Rh at 2.54 Å, 1 Ir at 2.55 Å and 6 Ti at 2.92 to 2.95 Å (of which 3 Ti are now 3.32 to 3.45 Å away and 1 Rh is now 3.23 Å away), and lies 0.7 Å off the site.", "At a charge of −1 the defect can capture a hole from the valence-band top, which frees 0.93 eV. The atoms then move, by 6.8 amu^½ Å in mass-weighted distance, and give 0.43 eV to phonons, so the emission peaks at 0.50 eV. Of that relaxation, 0.03 eV is the correction for the cell's size, mostly for the ions' polarisation beyond it. The motion and its forces are only those within the cell. By the forces that set off that motion, the phonons' mean energy is 15 meV, and so the Huang–Rhys factor is 28. That makes the band 0.19 eV wide at half its height in the cold, and 0.36 eV at 300 K. The two states' parabolas cross 0.14 eV up, which is the classical barrier to capture without light. Any error in HSE06's gap passes into these energies. Stiff modes rule the phonons' mean energy, so the Huang–Rhys factor is a lower bound. In our tests in GaN, this method's emission peaks were 0.15 to 0.9 eV too low.", "The charges −1, −2 and −3 are stable by 0.08 eV at most, which is within this method's error, so they may not all be stable. Each charge's spin was chosen at a k-point that splits degenerate levels, and in PBEsol unless another came close there, so a higher one may be the true one. An electron that might trap itself beside it wasn't sought. Only the nearest neighbours are listed, so longer bonds may be left out."], "on_the_method": {"known_error": "This sort of defect wasn't checked systematically, but donors' levels deeper than 0.1 eV were 0.4 eV from measured ones on average, and anion vacancies' 0.6 eV; formation energies were 0.5 eV off for Schottky and Frenkel pairs, nearly all in halides, and a like calculation of neutral oxygen vacancies was 0.8 eV off."}}, "run_times": {"this_property": ["Our DFT code, r²SCAN single point (24 atoms, 30 k-points): 29 s on 4 vCPUs (AMD EPYC).", "Our DFT code, HSE06 single point with band energies (24 atoms, 40 k-points, bands at 4 k-points): 4.5 min on 32 vCPUs (AMD EPYC).", "Our DFT code, r²SCAN single point with band energies (24 atoms, 48 k-points, bands at 4 k-points): 16 s on 16 vCPUs (AMD EPYC).", "Our DFT code, r²SCAN DFPT Γ-point phonons, permittivity and Born charges with their ground state (24 atoms, 70 k-points, further k-points of its own for the field's response): 5.5 min on 16 vCPUs (AMD EPYC).", "pydefect, finite-size charge corrections, 26 runs: 2 to 4 s each on 4 vCPUs, summing to 74 s.", "Its runs, timed or not, include those on the perfect crystal, and any on an element, but not those behind its hull of competing phases."]}}